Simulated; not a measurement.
{"step": "SiHF2* → SiHF* + F*", "face": "TaSi₂(10-12)", "about": "Part of a network of reactions for the thermal atomic layer deposition of TaSi2 on itself. The slab was cut from the crystal at rev-vdW-DF2's lattice (a = 4.800, c = 6.586 Å), and is 7.6 Å thick, with its lowest 52% of atoms held and Si outermost. In rev-vdW-DF2 it had the lowest surface energy of 24 endings of 6 low-index faces that aren't polar, each in its smallest cell, at chemical potentials midway between those of the film's equilibria with its two neighbouring solids. In rev-vdW-DF2's tests of this slab with Cl, CO and an adatom, a finer k-mesh than the energies' moved an energy of adsorption by up to 0.009 eV (0.6%), a wider cell (where the site was the same) by 0.01 eV (0.7%), and more held layers by 0.06 eV (3.8%), where the percentages are of those energies' mean size.", "method": "Plane-wave PAW DFT in our DFT code. rev-vdW-DF2 made the structures and vibrations, from starts that learned potentials proposed, and r²SCAN+rVV10, optB88-vdW and RPBE are single points on those structures. optB88-vdW is close kin to rev-vdW-DF2, so their agreement shows little, and RPBE has no dispersion, so it binds large fragments too weakly. A star marks what is adsorbed. Each fragment is alone in its cell on a clean face, where a film that grows is crowded and rough. Energies are electronic, with no zero-point energy unless they say so. The slab is Ta27Si60, with its lowest 45 atoms held, in a cell of 1.53 nm² by 22.5 Å, with a dipole correction. Its k-mesh is 2×2 shifted for structures and 3×3 shifted for energies, which are extrapolated from a Gaussian smearing of 0.2 eV. Each energy had a search for lower electronic states. rev-vdW-DF2's also tested for a magnet, and the other methods have spin only where it found one. Wavenumbers are with the slab held still, so by the reduced mass the stretch of a bond to one of its atoms is too low, by up to about half where that atom is much the lighter. Reactants and products are each at their lowest found, and apart, from runs that aren't among those timed here. Atoms count as bonded within 1.22 times the sum of their covalent radii plus 0.1 Å, and hollows of different stacking aren't told apart.", "search": "The learned potential PET-MAD began 18 scans and 40 guesses with the bonds half made, and refined the lowest, which it also tried at 24 other places. Another learned potential climbed from 32 copies of the lowest tops. DFT tried 4 of the lowest paths, and a lower one may exist. Moves between sites and conformers are taken to be faster than the step. One calculator jumped between all these structures, which is the likely cause of any warning on its trajectory's energy.", "known_errors": ["Against 15 barriers of small molecules on Ru, Rh, Ir and NiAl, derived from measurements (three are those of functionals that match molecular beams, one of them RPBE), the mean absolute error was 0.41 eV (46% of the mean size) in rev-vdW-DF2, 0.50 (55%) in r²SCAN+rVV10, 0.35 (39%) in optB88-vdW and 0.16 (18%) in RPBE. On average rev-vdW-DF2 put the 7 from the gas 0.56 eV (77%) too low, the 5 splittings on the surface 0.29 eV (31%) too low and the 3 recombinations 0.28 eV (22%) too high. In rev-vdW-DF2, 29 differences between them of over 0.2 eV (0.87 on average) were 58% off, and 86% had the right sign. So rev-vdW-DF2 missed our pass mark (0.2 eV and 25%, with differences under 50% off and 85% right in sign). RPBE met it. Trends between faces are barely tested. No measured case had a halogen, a precursor or a large ligand, or was on Mo or a silicide.", "A random 162 steps were searched again on PET-MAD alone, about three times as hard and from another seed. In rev-vdW-DF2 its top was over 0.1 eV lower (about 14% of a typical barrier) in 24, and that much higher in 11. Only 10 of the lower ones were converged saddles that lead to the products, and those were at most 0.5 eV lower.", "As a test of the program alone, VASP made r²SCAN+rVV10 single points on the same structures for 1099 steps of smaller fragments without spin. Its barriers differed from our DFT code's by a mean 0.004 eV (0.6% of their mean size), and by at most 0.03."], "outcome": "The top is a saddle that was converged on DFT's forces, with a negative curvature along its mode. DFT relaxations from its two sides gave the structures before and after it. Those could stop at 0.05 eV/Å, so either may be a shelf and no true minimum.", "top_above_the_reactants_eV": {"rev-vdW-DF2": 0.25, "r²SCAN+rVV10": 0.28, "optB88-vdW": 0.23, "RPBE": 0.32, "range": "0.09 eV, 33% of their mean size (0.05 eV without RPBE)"}, "reaction_energy_eV": {"rev-vdW-DF2": -0.02, "r²SCAN+rVV10": 0.04, "optB88-vdW": -0.07, "RPBE": -0.04, "range": "0.11 eV, of values near zero (0.11 eV without RPBE)", "signs": "differ"}, "rates": {"about": "By transition-state theory, at kT/h over the highest in free energy of the top and the two sides, with no tunnelling, diffusion or count of equivalent paths. Where two fragments meet, a constant is per site, and is to be multiplied by both coverages. The adsorbate's atoms vibrate harmonically on a rigid slab, with imaginary modes and those under 50 cm⁻¹ raised to that, which understates the entropy of what is loosely bound.", "°C": [200, 300, 400], "forward": {"rev-vdW-DF2_zero_point_change_to_the_top_eV": -0.03, "rev-vdW-DF2_prefactor_over_the_top_at_300_°C_per_s": "2.3e+12", "log10_rate_constant_per_s": {"rev-vdW-DF2": [10.0, 10.4, 10.8], "r²SCAN+rVV10": [9.6, 10.1, 10.5], "optB88-vdW": [10.2, 10.6, 10.9], "RPBE": [9.2, 9.8, 10.2], "range": [1.0, 0.8, 0.7], "range_without_RPBE": [0.6, 0.5, 0.4]}}, "backward": {"rev-vdW-DF2_zero_point_change_to_the_top_eV": 0.0, "rev-vdW-DF2_prefactor_over_the_top_at_300_°C_per_s": "2.2e+12", "log10_rate_constant_per_s": {"rev-vdW-DF2": [9.5, 10.0, 10.4], "r²SCAN+rVV10": [9.8, 10.2, 10.5], "optB88-vdW": [9.2, 9.8, 10.1], "RPBE": [8.5, 9.2, 9.7], "range": [1.3, 1.0, 0.8], "range_without_RPBE": [0.6, 0.4, 0.4]}}}, "in_rev-vdW-DF2": {"apart": {"SiHF2*": "Si to 1 Si and 2 Ta; H to 1 Ta", "F*": "F to 1 Si", "SiHF*": "Si to 1 Si and 2 Ta; H to 1 Ta"}, "along_the_path": {"before": {"eV_against_the_top_on_the_structures_mesh": -0.17, "parting_F1–Si2_Å": 1.64, "bonded": "Si to 1 Si and 2 Ta; H to 1 Ta"}, "top": {"eV_against_the_top_on_the_structures_mesh": 0.0, "parting_F1–Si2_Å": 2.1, "bonded": "F to 1 Si; Si to 1 Si and 2 Ta; H to 1 Ta"}, "after": {"eV_against_the_top_on_the_structures_mesh": -0.16, "parting_F1–Si2_Å": 3.07, "bonded": "F to 1 Si; Si to 2 Si and 2 Ta; H to 1 Ta"}}, "at_the_top": {"bonds_to_the_slab_Å": {"F1–Si(s)": [1.76], "Si2–Ta(s)": [2.52, 2.59], "Si2–Si(s)": [2.8], "H3–Ta(s)": [1.93]}, "own_bonds_Å": {"F1–Si2": 2.1, "Si2–H3": 1.65, "Si2–F4": 1.6}, "bader_charge_e": -1.02, "bader_charges_e": {"F1": -0.89, "Si2": 1.32, "H3": -0.6, "F4": -0.85}, "work_function_eV": {"clean": 4.94, "with_it": 5.06}, "d_band_centre_of_the_bonded_atoms_when_clean_eV": 0.59, "largest_move_of_a_slab_atom_Å": 1.15, "wavenumbers_cm-1": "132i 115 124 150 201 250 288 458 592 856 1329 1430", "structure_Å": "F1 0.00 0.00 1.42; Si2 1.10 1.57 0.55; H3 2.26 0.39 0.57; F4 1.24 2.21 2.02; Si(s) -0.69 -0.48 -0.13; Ta(s) -0.25 1.96 -1.54; Ta(s) 2.88 0.85 -1.19"}}, "notes_on_the_results": {"doubts": ["SiHF* moves an atom of the slab by 1.16 Å, so it doesn't simply lie on the face as that was cut.", "The top moves an atom of the slab by 1.15 Å, so it doesn't simply lie on the face as that was cut."]}, "run_times": ["a search for a fragment's poses with the learned potential PET-MAD (91 atoms): 202 s on 16 vCPUs (AMD EPYC).", "a search for a step's saddles with the learned potential PET-MAD (91 atoms): 697 s on 16 vCPUs (AMD EPYC).", "rev-vdW-DF2 search for a saddle and its ends in our DFT code, with the learned potential PET-MAD choosing the steps, 2 runs (91 atoms): 399 to 596 s each on 16 vCPUs (AMD EPYC).", "rev-vdW-DF2 relaxation of a slab in our DFT code (87 atoms): 36 s on 16 vCPUs (AMD EPYC).", "rev-vdW-DF2 single point on a slab in our DFT code, with a search for lower electronic states, 3 runs (87 to 91 atoms): 24 to 279 s each on 16 vCPUs (AMD EPYC).", "r²SCAN+rVV10 single point on a slab in our DFT code, with a search for lower electronic states, 2 runs (87 to 91 atoms): 109 to 151 s each on 16 vCPUs (AMD EPYC).", "optB88-vdW single point on a slab in our DFT code, with a search for lower electronic states, 2 runs (87 to 91 atoms): 45 to 56 s each on 16 vCPUs (AMD EPYC).", "RPBE single point on a slab in our DFT code, with a search for lower electronic states, 2 runs (87 to 91 atoms): 39 to 61 s each on 16 vCPUs (AMD EPYC).", "searches for saddles and their ends with a learned potential, and not DFT (91 atoms): 13 s on one shared H100.", "rev-vdW-DF2 force constants of an adsorbate by finite differences in our DFT code (91 atoms): 300 s on 16 vCPUs (AMD EPYC)."]}